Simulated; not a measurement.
{"material": "GeS on MoS₂", "family": "stacked monolayers of unlike semiconductors", "design": {"first": "MoS2", "second": "GeS"}, "what": "The band offsets of one monolayer on another. The barrier for an electron is the second sheet's conduction edge less the first's, and for a hole the first's valence edge less the second's. Where a sheet's two faces are of different elements, the one named last faces the other sheet. A polar sheet's free structure may be given either way up. No sheet's stability was tested. Structures are Cartesian, in Å.", "method": "Each free sheet is relaxed in r²SCAN+rVV10 within its structure type, after a rough relaxation in PBEsol. Its band edges against the vacuum are HSE06's, with r²SCAN's shift by spin–orbit coupling. A slightly strained common cell, relaxed in r²SCAN+rVV10, adds the dipole that joining makes. It stands for a twisted or incommensurate stack, on which the spacing and binding depend. The sheets' mixing of states and screening of each other are left out, as are excitons, and an alloy is one ordered cell. All is in VASP, without spin polarisation.", "check_against_measurements": {"summary": "No barrier for electrons was scored against a measurement in this family. Five between dichalcogenides of Mo, W or Pt were missed by 0.07 eV on average (Baranowski 2017, Li 2021, Catanzaro 2023, Zhao 2024, Zhang 2025). The one that was found for another sheet, from MoS₂ into BN, is converted from two measurements for holes that disagree (Xing 2020, Huberich 2026), and the calculation is 1.3 eV under their mean. The barrier for holes failed its check, mostly through doubtful measurements that it missed by up to 2.8 eV, as from WSe₂ into SnS₂ (Zribi 2019). It was 0.4 to 0.5 eV too small into BN from three dichalcogenides (Ulstrup 2019, Sushko 2020, Magorrian 2022), and 0.4 too large from MoSe₂ into PbI₂ (Xiao 2020). From WS₂ into GaS it is 0.97 eV, against 0.58 for stoichiometric GaS and 0.92 for a sulphur-poor film (Lu 2021). The least change below is a guess from those misses. No binding energy was checked.", "properties": {"barrier for electrons": {"bar": "unchecked", "least_change_taken_as_resolved": "0.6 eV"}}, "failed": {"barrier for holes": "an error in a change of 1.12 eV, against a bar of 0.35 and 1.07 for predicting no change, mostly through three doubtful measurements among nine"}}, "first": {"name": "MoS2", "formula": "MoS2", "structure_type": "trigonal prisms, like MoS₂", "edges_against_the_facing_vacuum_eV": {"r2SCAN": {"valence": -6.111, "conduction": -4.344}, "HSE06": {"valence": -6.361, "conduction": -4.207}, "HSE06_with_spin_orbit_shift": {"valence": -6.286, "conduction": -4.212}}, "edges_in_this_cell's_zone": ["K", "K"], "gap_eV": 2.074, "least_direct_gap_eV": 2.074, "vacuum_rise_from_far_to_facing_side_eV": 0.0, "before_relaxing": {"symbols": ["S", "Mo", "S"], "cell": [[3.1571, 0.0, 0.0], [-1.57855, 2.734129, 0.0], [0.0, 0.0, 17.153204]], "positions": [[-0.0, 1.822753, 7.0], [0.0, 0.0, 8.576602], [-0.0, 1.822753, 10.153204]]}, "relaxed": {"symbols": ["S", "Mo", "S"], "cell": [[3.174149, 0.0, 0.0], [-1.587075, 2.748894, 0.0], [0.0, 0.0, 17.111484]], "positions": [[-0.0, 1.832596, 7.0], [-0.0, 0.0, 8.555742], [-0.0, 1.832596, 10.111484]]}}, "second": {"name": "GeS", "formula": "GeS", "structure_type": "puckered, like black phosphorus", "edges_against_the_facing_vacuum_eV": {"r2SCAN": {"valence": -5.31, "conduction": -3.317}, "HSE06": {"valence": -5.547, "conduction": -3.118}, "HSE06_with_spin_orbit_shift": {"valence": -5.545, "conduction": -3.165}}, "edges_in_this_cell's_zone": ["Γ", "0.68 Å⁻¹ from Γ"], "gap_eV": 2.38, "least_direct_gap_eV": 2.438, "vacuum_rise_from_far_to_facing_side_eV": 0.0, "before_relaxing": {"symbols": ["Ge", "S", "Ge", "S"], "cell": [[3.7125, 0.0, 0.0], [0.0, 4.095, 0.0], [0.0, 0.0, 16.385]], "positions": [[0.0, 0.1638, 9.385], [1.85625, 1.8837, 9.385], [1.85625, 2.2113, 7.0], [0.0, -0.1638, 7.0]]}, "relaxed": {"symbols": ["Ge", "S", "Ge", "S"], "cell": [[3.533215, 0.0, 0.0], [0.0, 4.599905, 0.0], [0.0, 0.0, 16.607049]], "positions": [[3.533215, 0.345989, 9.607049], [1.766607, 1.953964, 9.303468], [1.766607, 2.645942, 7.0], [-0.0, 4.253916, 7.303581]]}}, "alignment": "type II, with electrons in MoS₂ and holes in GeS, 1.40 eV apart", "barriers_from_first_into_second_eV": {"electron": 0.978, "hole": -0.671}, "stack": {"principal_strains": [[-0.0168, -0.0178], [0.0188, 0.0177]], "spacing_A": 3.261, "rigid_binding_meV_per_A2": 18.46, "rise_of_second_sheet_by_the_dipole_eV": -0.069, "before_relaxing": {"symbols": ["S", "Mo", "S", "S", "Mo", "S", "S", "Mo", "S", "S", "Mo", "S", "S", "Mo", "S", "S", "Mo", "S", "S", "Mo", "S", "S", "Mo", "S", "S", "Mo", "S", "S", "Mo", "S", "S", "Mo", "S", "S", "Mo", "S", "Ge", "S", "Ge", "S", "Ge", "S", "Ge", "S", "Ge", "S", "Ge", "S", "Ge", "S", "Ge", "S", "Ge", "S", "Ge", "S", "Ge", "S", "Ge", "S"], "cell": [[9.362518, 0.0, 0.0], [1e-06, 10.799425, 0.0], [0.0, 0.0, 23.480533]], "positions": [[6.241679, 1.799904, 7.0], [7.802099, 2.699856, 8.555742], [6.241679, 1.799904, 10.111484], [4.68126, 9.899473, 7.0], [6.241679, 0.0, 8.555742], [4.68126, 9.899473, 10.111484], [6.24168, 7.199617, 7.0], [7.8021, 8.099569, 8.555742], [6.24168, 7.199617, 10.111484], [4.68126, 4.499761, 7.0], [6.24168, 5.399713, 8.555742], [4.68126, 4.499761, 10.111484], [3.120839, 1.799904, 7.0], [4.681259, 2.699856, 8.555742], [3.120839, 1.799904, 10.111484], [1.560421, 9.899473, 7.0], [3.120839, 0.0, 8.555742], [1.560421, 9.899473, 10.111484], [3.12084, 7.199617, 7.0], [4.68126, 8.099569, 8.555742], [3.12084, 7.199617, 10.111484], [1.56042, 4.499761, 7.0], [3.12084, 5.399713, 8.555742], [1.56042, 4.499761, 10.111484], [0.0, 1.799904, 7.0], [1.56042, 2.699856, 8.555742], [0.0, 1.799904, 10.111484], [7.8021, 9.899473, 7.0], [0.0, 0.0, 8.555742], [7.8021, 9.899473, 10.111484], [1e-06, 7.199617, 7.0], [1.560421, 8.099569, 8.555742], [1e-06, 7.199617, 10.111484], [7.802099, 4.499761, 7.0], [1e-06, 5.399713, 8.555742], [7.802099, 4.499761, 10.111484], [0.662109, 3.769808, 13.873484], [2.298522, 5.569713, 14.177065], [3.002739, 5.569713, 16.480533], [4.639152, 7.369617, 16.176952], [5.343368, 3.769808, 13.873484], [6.979782, 5.569713, 14.177065], [7.683998, 5.569713, 16.480533], [9.320411, 7.369617, 16.176952], [0.662108, 0.17, 13.873484], [2.298522, 1.969905, 14.177065], [3.002738, 1.969905, 16.480533], [4.639151, 3.769808, 16.176952], [5.343367, 0.17, 13.873484], [6.979781, 1.969905, 14.177065], [7.683998, 1.969905, 16.480533], [9.320411, 3.769808, 16.176952], [0.662109, 7.369617, 13.873484], [2.298523, 9.169521, 14.177065], [3.002739, 9.169521, 16.480533], [4.639151, 0.17, 16.176952], [5.343368, 7.369617, 13.873484], [6.979782, 9.169521, 14.177065], [7.683998, 9.169521, 16.480533], [9.32041, 0.17, 16.176952]]}, "relaxed": {"symbols": ["S", "Mo", "S", "S", "Mo", "S", "S", "Mo", "S", "S", "Mo", "S", "S", "Mo", "S", "S", "Mo", "S", "S", "Mo", "S", "S", "Mo", "S", "S", "Mo", "S", "S", "Mo", "S", "S", "Mo", "S", "S", "Mo", "S", "Ge", "S", "Ge", "S", "Ge", "S", "Ge", "S", "Ge", "S", "Ge", "S", "Ge", "S", "Ge", "S", "Ge", "S", "Ge", "S", "Ge", "S", "Ge", "S"], "cell": [[9.362518, 0.0, 0.0], [1e-06, 10.799425, 0.0], [0.0, 0.0, 22.989583]], "positions": [[6.240147, 1.799413, 7.009193], [7.800965, 2.698825, 8.582947], [6.236569, 1.801394, 10.155243], [4.680708, 9.898251, 7.007713], [6.239108, -0.001975, 8.583418], [4.679008, 9.887352, 10.155466], [6.241399, 7.199553, 7.000794], [7.802072, 8.103353, 8.571152], [6.248079, 7.201129, 10.146484], [4.681167, 4.501538, 7.001759], [6.243083, 5.399033, 8.576538], [4.676205, 4.509564, 10.146806], [3.11994, 1.799266, 7.007727], [4.678889, 2.702593, 8.580162], [3.123445, 1.798874, 10.158551], [1.559363, 9.90279, 7.007004], [3.121572, -0.001559, 8.582109], [1.55781, 9.898863, 10.153269], [3.11886, 7.202417, 7.0], [4.679255, 8.095047, 8.578208], [3.116239, 7.198783, 10.159402], [1.559559, 4.496077, 7.00257], [3.118835, 5.404018, 8.572221], [1.563666, 4.502828, 10.148483], [9.362312, 1.801759, 7.008895], [1.560769, 2.69807, 8.582913], [9.361869, 1.800458, 10.162264], [7.801041, 9.906889, 7.004694], [-0.00131, 0.00248, 8.581828], [7.803171, 9.900718, 10.158283], [-0.000367, 7.198929, 7.000226], [1.559018, 8.098443, 8.576337], [-0.006287, 7.195674, 10.137949], [7.799682, 4.494952, 7.003121], [-0.003047, 5.395065, 8.575434], [7.799845, 4.496795, 10.159464], [0.669628, 3.76782, 13.410477], [2.294823, 5.563964, 13.684951], [3.016923, 5.577031, 15.985228], [4.621151, 7.369073, 15.703178], [5.36613, 3.755192, 13.423139], [6.96132, 5.572492, 13.678968], [7.696556, 5.577554, 15.983931], [9.305309, 7.369958, 15.71954], [0.675812, 0.172225, 13.404882], [2.280641, 1.973235, 13.692586], [3.017466, 1.963261, 15.98881], [4.616056, 3.769093, 15.709554], [5.368615, 0.18912, 13.415399], [6.998858, 1.971666, 13.700215], [7.702339, 1.963246, 15.989583], [9.295944, 3.776519, 15.702199], [0.691338, 7.372064, 13.431217], [2.301598, 9.17349, 13.693207], [3.021205, 9.167229, 15.988002], [4.624999, 0.171504, 15.701904], [5.340245, 7.367232, 13.404061], [6.959229, 9.16482, 13.687457], [7.69936, 9.166416, 15.987022], [9.304887, 0.162336, 15.695766]]}}, "run_times": ["r²SCAN+rVV10 relaxation of a free sheet in VASP, on 10×10 k-points (3 atoms): 214 s on 16 vCPUs (AMD EPYC).", "r²SCAN and HSE06 bands of a free sheet in VASP, on 18×18 k-points (3 atoms): 207 s on 16 vCPUs (AMD EPYC).", "r²SCAN bands of a free sheet with spin–orbit coupling in VASP, on 36×36 k-points (3 atoms): 238 s on 16 vCPUs (AMD EPYC).", "r²SCAN+rVV10 relaxation of a free sheet in VASP, on 9×8 k-points (4 atoms): 2,018 s on 16 vCPUs (AMD EPYC).", "r²SCAN and HSE06 bands of a free sheet in VASP, on 14×10 k-points (4 atoms): 404 s on 16 vCPUs (AMD EPYC).", "r²SCAN bands of a free sheet with spin–orbit coupling in VASP, on 42×30 k-points (4 atoms): 2,866 s on 16 vCPUs (AMD EPYC).", "r²SCAN+rVV10 search for the stack's spacing in VASP, on 3×2 k-points (60 atoms): 3,072 s on 16 vCPUs (AMD EPYC).", "r²SCAN+rVV10 relaxation of the stack in VASP, on 3×2 k-points (60 atoms): 2,261 s on 16 vCPUs (AMD EPYC).", "r²SCAN+rVV10 energy and dipole of the stack in VASP, on 3×2 k-points (60 atoms): 767 s on 16 vCPUs (AMD EPYC).", "r²SCAN+rVV10 energy and dipole of the stack's lower sheet in VASP, on 3×2 k-points (36 atoms): 783 s on 16 vCPUs (AMD EPYC).", "r²SCAN+rVV10 energy and dipole of the stack's upper sheet in VASP, on 3×2 k-points (24 atoms): 424 s on 16 vCPUs (AMD EPYC)."]}